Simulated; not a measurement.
{"formula": "AgMnO3", "space_group": "P4/mbm", "property": "magnetic ground state among collinear orders", "method": {"name": "r²SCAN+U (U = 1.7 eV on Mn)", "program": "dft", "known_error": "On oxides and halides with a U in our tests, it told rightly whether a magnet has a net moment or is an antiferromagnet in 158 of 184, missed measured ordered moments by 0.3 μB on average, and gave an order to 10 of 11 that really have none. Its competing phases and elements may have used any of our builds. Put on one zero, their energies agreed within 0.13 meV per atom in nine of ten, but about one magnetic run in fifty ended in another state."}, "notes": ["The moments are spins alone, and a site's is that within a sphere whose radius is about 0.4 of its atom's shortest bond.", "A label such as O2 counts that element's sites, in the structure's order."], "caution": "Some of these results are doubtful; see the notes after them.", "structure": {"cell": {"a": 5.333, "c": 3.614}, "sites": [["Ag", "2c", 0, 0.5, 0.5], ["Mn", "2a", 0, 0, 0], ["O", "2b", 0, 0, 0.5], ["O", "4g", 0.169, 0.669, 0]], "relaxed_in": "r²SCAN+U (U = 1.7 eV on Mn)", "starting_structure": "a calculated one from the Open Quantum Materials Database"}, "values": {"magnetic_order": "antiferromagnetic", "kind_of_order_is_decided_in_this_method": true, "net_moment_μB_per_formula_unit": 0.0, "site_moments_μB": {"Mn": [2.63, -2.63], "O2": [0.1, -0.1]}, "list_of_orders": [{"order": "the ground state's order (spins opposed in all of the Mn–Mn pairs at 3.61 Å and none at 3.77 Å)", "energy_meV_per_magnetic_atom": -143}, {"order": "spins opposed in all of the Mn–Mn pairs at 3.61 Å and all at 3.77 Å", "energy_meV_per_magnetic_atom": -72}, {"order": "parallel spins on Mn with Ag opposed", "energy_meV_per_magnetic_atom": 0}, {"order": "spins opposed in none of the Mn–Mn pairs at 3.61 Å and half at 3.77 Å", "energy_meV_per_magnetic_atom": 24}]}, "ground_state": {"method": "r²SCAN+U", "program": "dft", "energy_above_hull_meV_per_atom": 142}, "notes_on_the_results": {"notes": ["By their coarse meshes of k-points, the list's energies can be several meV off.", "The crystal's relaxation began in space group Pnma with 20 atoms in the primitive cell, and ended within 0.03 Å of the higher symmetry of space group P4/mbm.", "Another structure of this formula, one from the Materials Project in space group R-3, lies 84 meV per atom below the crystal.", "Spins are opposed in all of the Mn–Mn pairs at 3.61 Å and in none at 3.77 Å. The spins form alternating (001) layers, 3.6 Å apart. The pairs that O bridges at over 140° are Mn–O–Mn at 3.61 Å (180°), all opposed; and Mn–O–Mn at 3.77 Å (144°), all parallel.", "This is the lowest state found from 47 collinear starts. The list's distances and energies, per Mn, are from rougher runs with fewer k-points, on one structure close to the final one. With the two compared states relaxed and with the full k-points, this state lies 64 meV per Mn below the state whose large Mn spins are parallel. The list leaves out further states, from +69 up.", "The electrons with a U may settle in several states, and this is the lowest that a search found in this cell.", "The crystal comes out as a metal with its U, which suits insulators: a U favours moments, and an order of charges or orbitals that would open a gap can be missed."]}}